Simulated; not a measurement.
{"formula": "SrZr4(AsO4)6", "space_group": "R-3", "property": "point defect", "of": {"defect": "Nb on Zr's site", "site": ["Zr", "6c", 0, 0, 0.3561]}, "method": {"name": "DD-RSH-CAM supercell at one k-point, with the atoms held where r²SCAN left them after a search in PBEsol, and corrected for its size", "program": "VASP 6.6.1, with our DFT code for the band gap and the permittivities, and pydefect 0.10.1 for the correction", "known_error": "Seventeen donors' levels were 0.19 eV from measured ones on average, but the six deeper than 0.1 eV were 0.4 off and the worst 1.7."}, "notes": ["VASP then ran DD-RSH-CAM on five of the defect's structures and on the perfect cell, with the atoms held. Those are the states that were stable in r²SCAN or might become so, with any other spin that lay lowest in PBEsol but that neither of the two could hold, and the hybrid hasn't tested any other charge. The valence-band top is the perfect cell's highest level, moved by r²SCAN's step from its k-point to the true top, and the gap of 9.0 eV is DD-RSH-CAM's by our DFT code. DD-RSH-CAM's share of exact exchange falls from 100% at short range to 33% at long range, which is the inverse of the crystal's electronic permittivity, and is half way between at 0.4 Å. Where a band edge is made of d levels whose shell isn't full, DD-RSH-CAM's gap can be far too wide: by 1 to 3 eV in the monoxides from MnO to NiO (Liu et al., 2020, J. Phys.: Condens. Matter 32, 015502). In our tests it is 0.7 eV too wide in TiO₂, whose shell is empty, and in LiCoO₂, whose cobalt has no moment, it is 6.5 eV where HSE06 gives 4.2.", "Where Nb has a partly filled d or f shell, its levels are less sure, since its structures and spins come from semilocal functionals, and a hybrid too can misplace such a shell.", "Each charge's spin was chosen at a k-point that splits degenerate levels, and in PBEsol unless another came close there, so a higher one may be the true one. Only the nearest neighbours are listed, so longer bonds may be left out.", "The remaining notes are on the crystal's structure and ground state.", "The gap in r²SCAN is typically 20 to 30% too narrow, by our tests."], "caution": "Some of these results are doubtful; see the notes after them.", "structure": {"cell": {"a": 8.992, "c": 24.056}, "sites": [["Sr", "3a", 0, 0, 0], ["Zr", "6c", 0, 0, 0.1469], ["Zr", "6c", 0, 0, 0.3561], ["As", "18f", 0.0073, 0.287, 0.7477], ["O", "18f", 0.0131, 0.1811, 0.0862], ["O", "18f", 0.0019, 0.8111, 0.192], ["O", "18f", 0.0727, 0.2191, 0.4016], ["O", "18f", 0.0805, 0.216, 0.696]], "relaxed_in": "r²SCAN", "starting_structure": "a calculated one from the Materials Project"}, "values": {"host_band_gap_eV": 8.98, "stable_charges": [1, 0, -1, -3], "transition_levels": [{"charges": "+1/0", "above_valence_band_eV": 5.54, "below_conduction_band_eV": 3.44}, {"charges": "0/-1", "above_valence_band_eV": 6.5, "below_conduction_band_eV": 2.48}, {"charges": "-1/-3", "above_valence_band_eV": 7.05, "below_conduction_band_eV": 1.93}]}, "ground_state": {"method": "r²SCAN", "program": "our DFT code", "energy_above_hull_meV_per_atom": 0, "magnetic_order": "none"}, "notes_on_the_results": {"notes": ["Charges from +1 to −3 were calculated, in a supercell of 105 atoms whose images lie 9.6 Å apart. There, at one mean-value k-point, away from Γ, VASP relaxed 20 defect structures with PBEsol, and then, with r²SCAN, the best at each charge that the defect held. A relaxation stops, often at its first step in the second functional, once it is predicted to gain under 4 meV more in the first or 8 meV in the second, and that gain is counted. One that runs out of steps may have up to 50 meV left. The size correction (after Kumagai and Oba) uses a static permittivity of 9.4 to 12.5 by axis. Of two sites it is on the one that is lowest at a charge of +1, by 0.22 eV in PBEsol. Its other charges were started only there, and on another site its levels may differ.", "As the Fermi level rises through the gap, the defect's charge goes from +1 to 0, then −1, then −3. (+1/0) lies 5.54 eV above the valence-band top and 3.44 eV below the conduction-band bottom. (0/−1) lies 6.50 eV above the valence-band top and 2.48 eV below the conduction-band bottom. (−1/−3) lies 7.05 eV above the valence-band top and 1.93 eV below the conduction-band bottom. It takes more than one electron at once (negative U), and there the charge −2 lies 0.80 eV higher.", "Counting from the valence-band top, the study from r²SCAN's energies, in HSE06's gap of 6.4 eV, has (+1/−1) at 3.95 eV; (−1/−3) at 4.73 eV. That puts (+1/−1) 2.46 eV and (−1/−3) 1.68 eV below HSE06's conduction-band bottom.", "At a charge of +1, it has 6 O at 1.97 to 2.03 Å, where Zr had 6 O at 2.05 to 2.11 Å. At a charge of 0, with one unpaired electron and 92% of the atoms' spin on one Nb, it has 6 O at 2.02 to 2.09 Å, where Zr had 6 O at 2.05 to 2.11 Å. At a charge of −1, it has 6 O at 1.79 to 2.13 Å, where Zr had 6 O at 2.05 to 2.11 Å, and lies 0.3 Å off the site, and 2 O atoms have moved 0.6 to 0.9 Å off their sites. At a charge of −3, it has 6 O at 1.74 to 2.30 Å, where Zr had 6 O at 2.05 to 2.11 Å, and lies 0.6 Å off the site, and 2 O atoms have moved 1.3 to 1.4 Å off their sites.", "At a charge of −1, DD-RSH-CAM leaves a force of 2.2 eV/Å, net of any in the perfect cell, on an atom, so that state might gain up to some tenths of an eV by relaxing."]}, "run_times": {"this_property": ["Our DFT code, r²SCAN DFPT permittivity and Born charges with their ground state (35 atoms, 16 k-points, further k-points of its own for the field's response): 38 s on 16 vCPUs (AMD EPYC).", "Our DFT code, RPA@r²SCAN dielectric matrix at one q-point with its ground state (35 atoms, 1 k-point, 2,343 empty bands, 100 eV screening cutoff): 75 s on 16 vCPUs (AMD EPYC).", "Our DFT code, DD-RSH-CAM single point (35 atoms, 16 k-points): 93 s on 16 vCPUs (AMD EPYC).", "Our DFT code, DD-RSH-CAM's screened stand-in single point with band energies (35 atoms, 16 k-points, bands at 2 k-points): 2.3 min on 16 vCPUs (AMD EPYC).", "Our DFT code, r²SCAN single point (35 atoms, 16 k-points): 10 s on 4 vCPUs (AMD EPYC).", "Our DFT code, HSE06 single point with band energies (35 atoms, 16 k-points, bands at 2 k-points): 2.6 min on 16 vCPUs (AMD EPYC).", "Our DFT code, r²SCAN single point with band energies (35 atoms, 50 k-points, bands at 4 k-points): 12 s on 16 vCPUs (AMD EPYC).", "Our DFT code, r²SCAN DFPT Γ-point phonons, permittivity and Born charges with their ground state (35 atoms, 16 k-points, further k-points of its own for the field's response): 83 s on 16 vCPUs (AMD EPYC).", "pydefect, finite-size charge corrections, 25 runs: 2 to 4 s each on 4 vCPUs, summing to 68 s.", "Its runs, timed or not, include those on the perfect crystal, and the semilocal search for the defect's structures."]}}